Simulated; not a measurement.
{"formula": "Y3PtCu3", "space_group": "Imm2", "property": "electric field gradients and quadrupole couplings", "method": {"name": "r²SCAN", "program": "dft", "known_error": "These runs use's own PAW data, which differ from the ground state's."}, "notes": ["The gradients are for atoms at rest. Vzz is the tensor's principal value of largest size. A coupling is the size of eQVzz/h, for the isotope's tabulated quadrupole moment Q (Stone, IAEA, INDC(NDS)-0833, 2021). A site's number counts its element's sites in the structure's order.", "Spin–orbit coupling is left out, which can move the gradients at and beside Pt. In our tests it moved some heavy elements' by next to nothing, and Bi's in Bi₂Se₃ by over half.", "We haven't compared a gradient at Pt with measurement, so the known error doesn't cover it."], "values": {"sites": {"Y1": {"Vzz_1e21_V_per_m2": 2.08, "asymmetry": 0.08}, "Y2": {"Vzz_1e21_V_per_m2": 1.65, "asymmetry": 0.36}, "Y3": {"Vzz_1e21_V_per_m2": 3.08, "asymmetry": 0.04}, "Pt": {"Vzz_1e21_V_per_m2": 23.0, "asymmetry": 0.42, "Vzz_axis": "along a"}, "Cu1": {"Vzz_1e21_V_per_m2": 5.66, "asymmetry": 0.08, "isotope": "63Cu", "quadrupole_coupling_size_MHz": 30.1, "highest_NQR_line_MHz": 15.1}, "Cu2": {"Vzz_1e21_V_per_m2": 4.71, "asymmetry": 0.26, "isotope": "63Cu", "quadrupole_coupling_size_MHz": 25.1, "highest_NQR_line_MHz": 12.7}, "Cu3": {"Vzz_1e21_V_per_m2": 6.51, "asymmetry": 0.0, "isotope": "63Cu", "quadrupole_coupling_size_MHz": 34.6, "highest_NQR_line_MHz": 17.3}}}, "structure": {"cell": {"a": 3.744, "b": 4.238, "c": 18.324}, "sites": [["Y", "2a", 0, 0, 0], ["Y", "2a", 0, 0, 0.367], ["Y", "2b", 0, 0.5, 0.179], ["Pt", "2b", 0, 0.5, 0.6171], ["Cu", "2a", 0, 0, 0.5353], ["Cu", "2a", 0, 0, 0.8223], ["Cu", "2b", 0, 0.5, 0.7525]], "relaxed_in": "r²SCAN", "starting_structure": "a guess, made by putting other elements into a known structure and scaling its cell"}, "ground_state": {"method": "r²SCAN", "program": "dft", "energy_above_hull_meV_per_atom": 80, "magnetic_order": "none"}, "notes_on_the_results": {"notes": ["By Löwdin's projections in the DFT code, Pt's d orbitals hold 9.12 electrons, and dxy + dx²−y² − (dxz + dyz)/2 − dz² is −0.02, with z along the axis of Vzz. These counts move charge from anions to cations, so they compare only between sites with like neighbours, and to about 0.03 electron. A positive imbalance makes Vzz more positive, but uneven p orbitals, which aren't counted, often outweigh it.", "The gradient at Pt is what is left of large parts that cancel.", "At Y1, Y2, Y3, Cu1, Cu2 and Cu3, a coarser mesh of k-points may change the gradient by up to a quarter, or by 0.04 × 10²¹ V/m² where it is small."]}, "run_times": {"this_property": ["r²SCAN single point with electric field gradients (7 atoms, 3,072 k-points): 3.7 min on 4 vCPUs (Intel Xeon).", "r²SCAN single point with electric field gradients on a coarser k-mesh as a check (7 atoms, 1,280 k-points): 91 s on 4 vCPUs (Intel Xeon).", "r²SCAN single point (7 atoms, 640 k-points): 52 s on 4 vCPUs (AMD EPYC).", "Together these used 24 vCPU-minutes."]}}